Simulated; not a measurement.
{"material": "amorphous Hf₇₂Sr₁₈Mg₁₀ oxide", "family": "amorphous high-κ oxides", "design": {"base": "Hf", "second": "Sr", "second_percent": 18, "third": "Mg", "third_percent": 10, "fourth": null, "fourth_percent": 0, "nitrogen": 0}, "nominal_atomic_percent": {"Hf": 26.47, "Mg": 3.68, "O": 63.24, "Sr": 6.62}, "method": "One cell of this glass, which learned potentials quenched from the melt and DFT then relaxed. One cell's values scatter about the glass's. Springs kept the hot anions from pairing. So fast a quench leaves more disorder than a real glass has, and the composition may really crystallise or unmix. VASP then calculated the cells in r²SCAN+rVV10 at one k-point, without spin. A cell counts as relaxed if no force is over 0.15 eV/Å. A learned potential proposes how the ions follow a strain or a field, and directions in which it slides are pinned. That can leave one cell's modulus a fifth too high. The moduli are Voigt's averages, an upper bound. Neighbours are counted within 1.32 times the cation's usual distance to its three nearest anions, and their means are over the cations. The mean bond length averages each kind of bond's median. The formation energy is from the elements' crystals and molecules, whose runs had their own cutoff and k-meshes, with no correction. The electrons' responses are plain r²SCAN's. The spectrum is of independent electrons on a finer mesh, with the empty bands raised by HSE06's shift. Tauc's line is fitted where α is 30,000 to 200,000 per cm, and no gap is given where it ends well below the cells' lowest transitions. The index is at 633 nm, from ε∞ in a finite field, with that spectrum's dispersion.", "check_against_measurements": {"summary": "Against measurements on dense films and bulk glasses of oxides and oxynitrides, this method's mean error, and its root-mean-square error in a change, were: density 1% low and 5% (45 cases); Young's modulus 18% low and 21% (29 cases); index 1% high and 3% (34 cases); dielectric constant κ 3% low and 37% (76 cases); Tauc gap 13% low and 23% (31 cases, and 1 with no value). Over amorphous materials of all sorts, they were 1% high and 2% for 50 bond lengths, and 1% high and 13% for 53 coordination numbers. No formation energy or thermal conductivity was compared.", "properties": {"density": {"bar": "met", "least_change_taken_as_resolved": "12%"}, "Young's modulus": {"bar": "missed, with an error in a change of 21% (23% among films), against a bar of 11% and 64% for predicting no change", "least_change_taken_as_resolved": "26%"}, "refractive index": {"bar": "missed, with an error in a change of 4.1% among films, against a bar of 3.5% and 19% for predicting no change", "least_change_taken_as_resolved": "7%"}, "dielectric constant κ": {"bar": "missed, with an error in a change of 37% (45% among films), against a bar of 15% and 90% for predicting no change", "least_change_taken_as_resolved": "57%"}, "Tauc gap": {"bar": "missed, with an error in a change of 23%, against a bar of 9% and 39% for predicting no change", "least_change_taken_as_resolved": "26%"}, "mean bond length": {"bar": "missed, with an error in a change of 2.7% among films, against a bar of 2% and 22% for predicting no change", "least_change_taken_as_resolved": "4%"}, "mean coordination number": {"bar": "missed, with an error in a change of 13% (15% among films), against a bar of 10% and 69% for predicting no change", "least_change_taken_as_resolved": "17%"}}}, "atoms_in_the_cell": {"Hf": 27, "Mg": 4, "O": 65, "Sr": 7}, "density_g_per_cm3": 8.06, "youngs_modulus_gpa": 137.989, "mean_coordination": 6.237, "mean_bond_length_angstrom": 2.2, "formation_energy_ev_per_atom": -3.587, "static_dielectric_constant": 16.865, "refractive_index": 2.009, "tauc_gap_ev": 5.422, "bulk_modulus_gpa": 109.694, "shear_modulus_gpa": 53.47, "electronic_dielectric_constant": 3.921, "hse06_gap_between_levels_at_gamma_ev": 5.006, "failures": [], "structure_from_the_learned_potential": {"cubic_cell_side_angstrom": 11.1, "positions_angstrom": {"Hf": [[4.986, 2.213, 9.048], [8.526, 7.624, 2.038], [3.94, 8.235, 8.205], [2.486, 9.51, 2.21], [6.694, 3.997, 0.251], [3.394, 7.836, 4.627], [10.875, 7.664, 4.392], [6.691, 2.212, 3.706], [1.393, 7.514, 10.021], [9.682, 5.574, 10.873], [9.274, 8.798, 9.142], [1.189, 4.78, 5.057], [7.725, 0.162, 0.809], [8.815, 2.734, 9.187], [4.882, 7.63, 0.715], [6.734, 7.818, 6.4], [1.331, 1.446, 3.515], [3.655, 4.67, 10.767], [1.607, 11.078, 9.691], [3.849, 1.822, 5.405], [9.361, 2.59, 5.819], [10.327, 2.192, 0.788], [4.101, 0.686, 0.704], [0.892, 2.884, 8.569], [6.886, 10.996, 6.425], [6.81, 5.329, 8.137], [6.385, 10.139, 9.281]], "Mg": [[9.45, 4.936, 3.585], [0.741, 0.08, 6.248], [1.092, 8.056, 7.09], [3.67, 3.346, 2.827]], "O": [[10.202, 8.546, 2.719], [2.954, 8.534, 6.446], [8.766, 6.86, 3.988], [4.8, 2.884, 0.042], [8.038, 7.384, 8.084], [5.288, 6.765, 7.694], [2.999, 4.389, 1.434], [9.356, 0.885, 1.923], [6.42, 0.848, 2.253], [8.968, 1.118, 10.51], [8.965, 3.56, 0.254], [3.752, 7.532, 2.345], [7.859, 5.258, 9.866], [1.37, 0.969, 7.949], [2.402, 9.279, 9.136], [10.888, 7.565, 8.626], [10.914, 9.98, 9.644], [1.571, 8.076, 3.614], [7.469, 9.421, 5.323], [2.427, 6.848, 8.357], [5.599, 9.39, 7.362], [5.17, 8.635, 9.923], [0.168, 5.722, 3.563], [10.004, 2.025, 7.68], [3.303, 1.44, 2.477], [8.095, 10.129, 7.964], [4.107, 2.49, 7.196], [3.247, 6.706, 10.803], [2.293, 0.666, 5.225], [7.995, 1.129, 5.258], [5.038, 3.203, 4.286], [4.398, 9.809, 1.243], [10.802, 1.374, 4.97], [6.564, 3.595, 2.154], [1.438, 8.434, 0.735], [2.543, 3.714, 9.39], [2.95, 5.81, 4.885], [10.273, 4.253, 5.361], [3.578, 9.692, 3.868], [7.164, 5.85, 6.185], [8.035, 9.689, 2.002], [0.337, 2.737, 2.324], [5.48, 5.601, 0.283], [6.902, 2.678, 9.803], [0.54, 5.891, 10.884], [3.571, 0.915, 9.79], [7.917, 9.693, 10.478], [6.509, 7.467, 1.943], [6.089, 0.776, 8.097], [0.532, 1.75, 10.404], [11.04, 9.28, 5.767], [5.954, 0.336, 10.773], [5.195, 4.346, 8.882], [2.207, 10.97, 0.567], [8.156, 3.485, 4.22], [1.25, 3.99, 6.952], [0.514, 6.573, 5.98], [10.375, 4.113, 9.264], [2.365, 3.156, 4.38], [5.49, 0.674, 5.078], [8.022, 3.714, 7.49], [0.906, 10.741, 2.834], [5.408, 7.614, 4.87], [9.342, 7.627, 11.012], [9.046, 5.648, 1.659]], "Sr": [[10.648, 9.939, 0.918], [9.873, 5.687, 7.316], [1.693, 6.258, 1.904], [9.473, 10.593, 4.006], [3.484, 4.955, 7.266], [5.867, 9.684, 3.336], [6.323, 5.566, 3.863]]}}, "structure_relaxed_by_dft": {"cubic_cell_side_angstrom": 11.062, "positions_angstrom": {"Hf": [[4.995, 2.176, 9.027], [8.501, 7.597, 2.013], [3.935, 8.2, 8.166], [2.448, 9.515, 2.203], [6.681, 3.986, 0.226], [3.368, 7.815, 4.595], [10.809, 7.627, 4.373], [6.674, 2.171, 3.656], [1.387, 7.509, 9.976], [9.659, 5.558, 10.824], [9.252, 8.777, 9.09], [1.181, 4.766, 5.041], [7.65, 0.183, 0.804], [8.828, 2.693, 9.171], [4.85, 7.616, 0.708], [6.716, 7.772, 6.344], [1.296, 1.452, 3.557], [3.658, 4.657, 10.736], [1.644, 11.056, 9.687], [3.845, 1.797, 5.372], [9.276, 2.601, 5.827], [10.269, 2.185, 0.857], [4.135, 0.702, 0.744], [0.905, 2.881, 8.56], [6.851, 10.942, 6.367], [6.8, 5.314, 8.092], [6.378, 10.082, 9.223]], "Mg": [[9.414, 4.897, 3.566], [0.711, 0.112, 6.275], [1.092, 8.043, 7.05], [3.619, 3.329, 2.833]], "O": [[10.176, 8.511, 2.682], [2.95, 8.521, 6.419], [8.734, 6.845, 3.98], [4.801, 2.865, 0.062], [8.012, 7.331, 8.037], [5.273, 6.717, 7.657], [2.975, 4.376, 1.436], [9.141, 1.019, 2.026], [6.214, 0.837, 2.163], [8.985, 1.08, 10.529], [8.969, 3.547, 0.233], [3.74, 7.506, 2.357], [7.844, 5.231, 9.827], [1.405, 0.983, 7.948], [2.43, 9.252, 9.129], [10.849, 7.523, 8.585], [10.905, 9.922, 9.596], [1.548, 8.075, 3.601], [7.461, 9.373, 5.271], [2.426, 6.821, 8.319], [5.591, 9.343, 7.305], [5.174, 8.581, 9.872], [0.162, 5.708, 3.547], [10.001, 1.989, 7.668], [3.261, 1.427, 2.513], [8.089, 10.071, 7.901], [4.149, 2.478, 7.16], [3.232, 6.691, 10.765], [2.271, 0.652, 5.232], [7.969, 1.117, 5.21], [5.033, 3.175, 4.238], [4.378, 9.75, 1.212], [10.753, 1.378, 4.987], [6.625, 3.55, 2.12], [1.411, 8.433, 0.728], [2.573, 3.688, 9.348], [2.953, 5.787, 4.863], [10.234, 4.231, 5.338], [3.56, 9.684, 3.845], [7.113, 5.791, 6.135], [8.018, 9.678, 1.986], [0.285, 2.778, 2.4], [5.463, 5.587, 0.312], [6.918, 2.623, 9.782], [0.551, 5.876, 10.843], [3.571, 0.916, 9.777], [7.913, 9.681, 10.43], [6.487, 7.467, 1.923], [6.081, 0.75, 8.043], [0.522, 1.757, 10.403], [10.986, 9.254, 5.765], [5.922, 0.335, 10.678], [5.21, 4.321, 8.911], [2.216, 10.967, 0.595], [8.085, 3.493, 4.246], [1.235, 4.001, 6.946], [0.53, 6.557, 5.954], [10.353, 4.116, 9.221], [2.361, 3.137, 4.407], [5.484, 0.656, 5.016], [8.023, 3.664, 7.46], [0.835, 10.747, 2.795], [5.384, 7.586, 4.835], [9.301, 7.607, 10.969], [9.011, 5.62, 1.652]], "Sr": [[10.559, 9.936, 0.887], [9.874, 5.649, 7.295], [1.679, 6.256, 1.891], [9.455, 10.555, 4.002], [3.493, 4.918, 7.245], [5.839, 9.616, 3.305], [6.276, 5.52, 3.809]]}}, "run_times": ["melt and quench on the learned potential PET-MAD-S 1.6 (with VASP's single points, to correct its pressure), 6 runs (98 to 103 atoms): 6,300 to 7,279 s each on 4 vCPUs (AMD EPYC, Intel Xeon).", "r²SCAN+rVV10 relaxation in VASP, 6 runs (98 to 103 atoms): 279 to 2,348 s each on 16 vCPUs (AMD EPYC, Intel Xeon).", "r²SCAN response to a field in VASP, 4 runs (98 to 103 atoms): 1,001 to 2,096 s each on 16 vCPUs (AMD EPYC, Intel Xeon).", "r²SCAN+rVV10 force constants in VASP, 4 runs (98 to 103 atoms): 573 to 1,293 s each on 16 vCPUs (AMD EPYC, Intel Xeon).", "r²SCAN+rVV10 elastic constants in VASP, 6 runs (98 to 103 atoms): 918 to 2,451 s each on 16 vCPUs (AMD EPYC, Intel Xeon).", "HSE06 levels in VASP, 4 runs (98 to 103 atoms): 235 to 294 s each on 16 vCPUs (AMD EPYC, Intel Xeon).", "r²SCAN optical spectrum in VASP, 4 runs (98 to 103 atoms): 636 to 1,238 s each on 16 vCPUs (AMD EPYC, Intel Xeon)."]}